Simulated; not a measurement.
{"formula": "GaTeSe2", "space_group": "P1", "property": "spin–orbit splittings at the band edges", "method": {"name": "r²SCAN with spin–orbit coupling", "program": "dft", "known_error": "In our tests on 11 semiconductors with no atom heavier than tellurium, r²SCAN's split-off energies were typically 5% under the measured ones (in Carrier and Wei, arXiv:cond-mat/0403409), while its gaps are usually too narrow, and its spin splittings have had only one test against measurement (Sakano et al., arXiv:1205.3005)."}, "notes": ["The bands, and so the gap, were made self-consistent with spin–orbit coupling, with no atom moved.", "Coordinates of k are in the reciprocal axes of the conventional cell.", "The remaining notes are on the crystal's structure and ground state.", "Without spin–orbit coupling, a narrow gap in r²SCAN+rVV10 of a compound of Sb, Te, Hg or Tl can be too wide as well as too narrow."], "structure": {"cell": {"a": 6.495, "b": 6.605, "c": 6.976, "alpha": 67.19, "beta": 74.58, "gamma": 60.29}, "sites": [["Ga", "1a", 0, 0, 0], ["Ga", "1a", 0.359, 0.3657, -0.006], ["Te", "1a", 0.1761, 0.3627, 0.5612], ["Te", "1a", 0.363, 0.6679, 0.5869], ["Se", "1a", -0.0013, 0.6012, 0.1752], ["Se", "1a", 0.3794, 0.0084, 0.9531], ["Se", "1a", 0.6854, 0.3007, 0.1341], ["Se", "1a", 0.9652, 0.032, 0.641]], "relaxed_in": "r²SCAN+rVV10", "starting_structure": "a calculated one from the Alexandria database"}, "values": {"r²SCAN_gap_without_the_coupling_eV": 0.9, "r²SCAN_gap_with_the_coupling_eV": 0.89, "valence_top_at": "near k = (0.43, 0.21, 0.23)", "conduction_bottom_at": "near k = (−0.01, 0.49, 0.03)", "valence_spin_splitting_meV": 59, "conduction_spin_splitting_meV": 15, "conduction_spin_splitting_coefficient_α_eV_Å": 0.2}, "ground_state": {"method": "r²SCAN+rVV10", "program": "dft", "energy_above_hull_meV_per_atom": 99, "magnetic_order": "none"}, "notes_on_the_results": {"notes": ["Without the coupling, neither edge is a threefold level that lies clear of the other bands, so no split-off energy is given.", "Spins at the valence edge: the band's two branches lie 59 meV apart, with their spins roughly along [1 −2 3]. The edge is a valley away from the k-points at which time reversal makes them meet, so it has no linear coefficient. Of such points the band comes nearest to the edge at Γ, 125 meV lower, near which its branches part by 2αk, with α of 0.25 eV Å roughly along [3 −3 1], 0.09 roughly along [1 2 1], and next to nothing at right angles to both.", "Spins at the conduction edge: the band's two branches lie 15 meV apart. The edge lies 0.037 Å⁻¹ from the zone-boundary point k = (0, 0.5, 0), where time reversal makes them meet, and 3.8 meV lower than the band there. Near that point they part by 2αk, with a linear coefficient α of 0.20 eV Å roughly along [1 1 −3] and next to nothing across it. The spins keep mostly to one axis, roughly along [0 3 −1]. Their component along it makes up 97% of their squared length, with each direction of k weighted by its splitting squared. Rashba's pattern makes up 37% of the spins' squared length, with the same weights."]}, "run_times": {"this_property": ["r²SCAN single point (8 atoms, 48 k-points): 24 s on 4 vCPUs (Intel Xeon).", "r²SCAN single point (8 atoms, 180 k-points): 17 s on 16 vCPUs (Intel Xeon).", "r²SCAN single point with band energies (8 atoms, 100 k-points, bands at 303 k-points): 32 s on 16 vCPUs (Intel Xeon).", "r²SCAN single point with band energies, 2 runs (8 atoms, 100 k-points): 37 s (bands at 15 k-points) and 43 s (bands at 22 k-points) on 4 vCPUs (Intel Xeon).", "r²SCAN+SOC single point with band energies (8 atoms, 64 k-points, with a search for the band edges over many further k-points): 1.8 min on 16 vCPUs (Intel Xeon).", "Together these used 49 vCPU-minutes."]}}